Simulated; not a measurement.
{"series": "On fluorinated monoclinic HfO₂(-111), with 18.3 F per nm², one Hf atom takes one H after another", "what_changes": "their number", "about": "These values are gathered from the members' own records, and the series may have further members that aren't given here. A pair of members is compared in the methods that have both. The methods disagree on it if two put it in opposite orders, each by more than any stated margin, and it's otherwise too close to tell if one is within that margin. Signs are counted likewise. A percentage is null where the mean size is within the margin. Agreement between methods doesn't show that they're right.", "quantities": [{"quantity": "the energy to take up the last ligand from its acid, in eV", "methods_and_checks": ["A model of a step in thermal atomic layer etching. Materials and reagents are varied systematically, so this pair needn't be a known or workable etch. Each value is the energy of its equation's right side less the left, so a large positive one is a very unfavourable step. What isn't in square brackets is a gas. Each gas is the one written molecule, though some would condense or form dimers, as those of Al and Ga do strongly. Plane-wave PAW DFT, with no zero-point terms. Learned potentials proposed the structures, r²SCAN+rVV10 converged them, and any other method is a single point on those. RPBE has no dispersion term, so can put a state that dispersion binds, as it does a large adsorbed molecule, far too high. This sort missed our check against the temperatures at which chlorosilanes and TiCl₄ begin to etch fluoride powders, which tests only an order. Over 17 cases, the energy of an atom's whole removal from one flat face in r²SCAN+rVV10 put 28 of 38 like pairs (74%) in the measured order, where the mark was 75% and chance gives 50%. Those cases rest on seven slabs, and no other ligand or sort of surface was tested. With two or more ligands on the atom, one search alone can miss a far lower form. "], "members": [{"member": "1", "note": "[surface] + H₂ → [Hf with 1 H] + HF. It starts from a rebuilt surface, 1.19 eV below the prepared one in r²SCAN+rVV10, in which the Hf atom has already come out onto the surface, 6.3 Å from its site, and has 6 F as neighbours. An O and an F have also traded sites 8 Å from that atom, which gives 0.2 eV of that gain. With 1 H, 1 of the surface's own O has changed site. That state's energy includes this, on which the methods can differ much. With 1 H, the Hf atom has moved 6.5 Å from its place in the rebuilt surface. The whole face can rebuild to a lower form. Its own record lists a doubt.", "r²SCAN+rVV10": 2.15, "HSE06-D3(BJ)": 2.09, "rev-vdW-DF2": 2.31, "RPBE": 3.03, "ωB97M-V": 2.06}, {"member": "2", "note": "[Hf with 1 H] + H₂ → [Hf with 2 H] + HF. It starts from a rebuilt surface, 1.19 eV below the prepared one in r²SCAN+rVV10, in which the Hf atom has already come out onto the surface, 6.3 Å from its site, and has 6 F as neighbours. An O and an F have also traded sites 8 Å from that atom, which gives 0.2 eV of that gain. With 1 H, 1 of the surface's own O has changed site. That state's energy includes this, on which the methods can differ much. With 1 H, the Hf atom has moved 6.5 Å from its place in the rebuilt surface. With 2 H, a form with a ligand on a neighbouring atom may lie lower. With 2 H, 1 of the surface's own O has changed site. That state's energy includes this, on which the methods can differ much. With 2 H, the Hf atom has sunk back towards the slab, which undoes part of the rebuilding. The whole face can rebuild to a lower form. Its own record lists a doubt.", "r²SCAN+rVV10": 1.94, "HSE06-D3(BJ)": 1.74, "rev-vdW-DF2": 1.92, "ωB97M-V": 2.02}, {"member": "3", "note": "[Hf with 2 H] + H₂ → [Hf with 3 H] + HF. It starts from a rebuilt surface, 1.19 eV below the prepared one in r²SCAN+rVV10, in which the Hf atom has already come out onto the surface, 6.3 Å from its site, and has 6 F as neighbours. An O and an F have also traded sites 8 Å from that atom, which gives 0.2 eV of that gain. With 2 H, a form with a ligand on a neighbouring atom may lie lower. With 2 H, 1 of the surface's own O has changed site. That state's energy includes this, on which the methods can differ much. With 2 H, the Hf atom has sunk back towards the slab, which undoes part of the rebuilding. With 3 H, a form with a ligand on a neighbouring atom may lie lower. With 3 H, 1 H lies under the surface, and no way there was calculated. So that state's energy isn't that of binding on top. With 3 H, 2 of the surface's own O have changed site. That state's energy includes this, on which the methods can differ much. With 3 H, the Hf atom has sunk back towards the slab, which undoes part of the rebuilding. The whole face can rebuild to a lower form. Its own record lists a doubt.", "r²SCAN+rVV10": 2.17, "HSE06-D3(BJ)": 1.82, "rev-vdW-DF2": 1.97, "ωB97M-V": 2.07}, {"member": "4", "note": "[Hf with 3 H] + H₂ → [Hf with 4 H] + HF. It starts from a rebuilt surface, 1.19 eV below the prepared one in r²SCAN+rVV10, in which the Hf atom has already come out onto the surface, 6.3 Å from its site, and has 6 F as neighbours. An O and an F have also traded sites 8 Å from that atom, which gives 0.2 eV of that gain. With 3 H, a form with a ligand on a neighbouring atom may lie lower. With 3 H, 1 H lies under the surface, and no way there was calculated. So that state's energy isn't that of binding on top. With 3 H, 2 of the surface's own O have changed site. That state's energy includes this, on which the methods can differ much. With 3 H, the Hf atom has sunk back towards the slab, which undoes part of the rebuilding. With 4 H, a form with a ligand on a neighbouring atom may lie lower. With 4 H, 1 of the surface's own O has changed site. That state's energy includes this, on which the methods can differ much. With 4 H, the Hf atom has sunk back towards the slab, which undoes part of the rebuilding. The whole face can rebuild to a lower form. Its own record lists a doubt.", "r²SCAN+rVV10": 2.13, "rev-vdW-DF2": 1.9, "ωB97M-V": 1.97}]}, {"quantity": "the energy for the atom to leave with its ligands, in eV", "methods_and_checks": ["A model of a step in thermal atomic layer etching. Materials and reagents are varied systematically, so this pair needn't be a known or workable etch. Each value is the energy of its equation's right side less the left, so a large positive one is a very unfavourable step. What isn't in square brackets is a gas. Each gas is the one written molecule, though some would condense or form dimers, as those of Al and Ga do strongly. Plane-wave PAW DFT, with no zero-point terms. Learned potentials proposed the structures, r²SCAN+rVV10 converged them, and any other method is a single point on those. RPBE has no dispersion term, so can put a state that dispersion binds, as it does a large adsorbed molecule, far too high. This sort missed our check against the temperatures at which chlorosilanes and TiCl₄ begin to etch fluoride powders, which tests only an order. Over 17 cases, the energy of an atom's whole removal from one flat face in r²SCAN+rVV10 put 28 of 38 like pairs (74%) in the measured order, where the mark was 75% and chance gives 50%. Those cases rest on seven slabs, and no other ligand or sort of surface was tested. With two or more ligands on the atom, one search alone can miss a far lower form. "], "members": [{"member": "1", "note": "[Hf with 1 H] → [vacancy] + HfHF₃. It starts from a rebuilt surface, 1.19 eV below the prepared one in r²SCAN+rVV10, in which the Hf atom has already come out onto the surface, 6.3 Å from its site, and has 6 F as neighbours. An O and an F have also traded sites 8 Å from that atom, which gives 0.2 eV of that gain. With 1 H, 1 of the surface's own O has changed site. That state's energy includes this, on which the methods can differ much. With 1 H, the Hf atom has moved 6.5 Å from its place in the rebuilt surface. The whole face can rebuild to a lower form. Its own record lists a doubt.", "r²SCAN+rVV10": 2.78, "HSE06-D3(BJ)": 2.46, "rev-vdW-DF2": 1.96, "RPBE": -0.02, "ωB97M-V": 2.8}, {"member": "2", "note": "[Hf with 2 H] → [vacancy] + HfH₂F₂. It starts from a rebuilt surface, 1.19 eV below the prepared one in r²SCAN+rVV10, in which the Hf atom has already come out onto the surface, 6.3 Å from its site, and has 6 F as neighbours. An O and an F have also traded sites 8 Å from that atom, which gives 0.2 eV of that gain. With 2 H, a form with a ligand on a neighbouring atom may lie lower. With 2 H, 1 of the surface's own O has changed site. That state's energy includes this, on which the methods can differ much. With 2 H, the Hf atom has sunk back towards the slab, which undoes part of the rebuilding. The whole face can rebuild to a lower form. Its own record lists a doubt.", "r²SCAN+rVV10": 3.19, "HSE06-D3(BJ)": 2.87, "rev-vdW-DF2": 2.34, "RPBE": -0.03, "ωB97M-V": 2.97}, {"member": "3", "note": "[Hf with 3 H] → [vacancy] + HfH₃F. It starts from a rebuilt surface, 1.19 eV below the prepared one in r²SCAN+rVV10, in which the Hf atom has already come out onto the surface, 6.3 Å from its site, and has 6 F as neighbours. An O and an F have also traded sites 8 Å from that atom, which gives 0.2 eV of that gain. With 3 H, a form with a ligand on a neighbouring atom may lie lower. With 3 H, 1 H lies under the surface, and no way there was calculated. So that state's energy isn't that of binding on top. With 3 H, 2 of the surface's own O have changed site. That state's energy includes this, on which the methods can differ much. With 3 H, the Hf atom has sunk back towards the slab, which undoes part of the rebuilding. The whole face can rebuild to a lower form. Its own record lists a doubt.", "r²SCAN+rVV10": 3.51, "HSE06-D3(BJ)": 3.34, "rev-vdW-DF2": 2.81, "RPBE": 0.6, "ωB97M-V": 3.24}, {"member": "4", "note": "[Hf with 4 H] → [vacancy] + HfH₄. It starts from a rebuilt surface, 1.19 eV below the prepared one in r²SCAN+rVV10, in which the Hf atom has already come out onto the surface, 6.3 Å from its site, and has 6 F as neighbours. An O and an F have also traded sites 8 Å from that atom, which gives 0.2 eV of that gain. With 4 H, a form with a ligand on a neighbouring atom may lie lower. With 4 H, 1 of the surface's own O has changed site. That state's energy includes this, on which the methods can differ much. With 4 H, the Hf atom has sunk back towards the slab, which undoes part of the rebuilding. The whole face can rebuild to a lower form. Its own record lists a doubt.", "r²SCAN+rVV10": 4.01, "HSE06-D3(BJ)": 4.07, "rev-vdW-DF2": 3.5, "RPBE": 1.83, "ωB97M-V": 3.75}], "agreement": {"margin": 0.03, "all methods but RPBE": {"on_each_member's_sign": {"agree": 4, "disagree": 0}, "on_each_pair's_order": {"agree": 6, "disagree": 0}}, "all methods": {"on_each_member's_sign": {"agree": 2, "disagree": 0, "too_close_to_tell": 2}, "on_each_pair's_order": {"agree": 5, "disagree": 0, "too_close_to_tell": 1}}, "HSE06-D3(BJ) against r²SCAN+rVV10": {"on_each_member's_sign": {"agree": 4, "disagree": 0}, "on_each_pair's_order": {"agree": 6, "disagree": 0}, "mean_difference": -0.187, "mean_absolute_difference_as_percent_of_the_mean_size": 6.4, "mean_absolute_difference_in_changes_between_members_as_percent_of_their_mean_size": 32.2}, "rev-vdW-DF2 against r²SCAN+rVV10": {"on_each_member's_sign": {"agree": 4, "disagree": 0}, "on_each_pair's_order": {"agree": 6, "disagree": 0}, "mean_absolute_difference_as_percent_of_the_mean_size": 21.3, "mean_absolute_difference_in_changes_between_members_as_percent_of_their_mean_size": 28.4}, "ωB97M-V against r²SCAN+rVV10": {"on_each_member's_sign": {"agree": 4, "disagree": 0}, "on_each_pair's_order": {"agree": 6, "disagree": 0}, "mean_difference": -0.182, "mean_absolute_difference_as_percent_of_the_mean_size": 5.7, "mean_absolute_difference_in_changes_between_members_as_percent_of_their_mean_size": 22.7}, "RPBE against r²SCAN+rVV10": {"on_each_member's_sign": {"agree": 2, "disagree": 0, "too_close_to_tell": 2}, "on_each_pair's_order": {"agree": 5, "disagree": 0, "too_close_to_tell": 1}, "mean_difference": -2.78, "mean_absolute_difference_as_percent_of_the_mean_size": 82.4, "mean_absolute_difference_in_changes_between_members_as_percent_of_their_mean_size": 80.5}}}, {"quantity": "the energy of the whole removal from this site, in eV", "methods_and_checks": ["A model of a step in thermal atomic layer etching. Materials and reagents are varied systematically, so this pair needn't be a known or workable etch. Each value is the energy of its equation's right side less the left, so a large positive one is a very unfavourable step. What isn't in square brackets is a gas. Each gas is the one written molecule, though some would condense or form dimers, as those of Al and Ga do strongly. Plane-wave PAW DFT, with no zero-point terms. Learned potentials proposed the structures, r²SCAN+rVV10 converged them, and any other method is a single point on those. RPBE has no dispersion term, so can put a state that dispersion binds, as it does a large adsorbed molecule, far too high. This sort missed our check against the temperatures at which chlorosilanes and TiCl₄ begin to etch fluoride powders, which tests only an order. Over 17 cases, the energy of an atom's whole removal from one flat face in r²SCAN+rVV10 put 28 of 38 like pairs (74%) in the measured order, where the mark was 75% and chance gives 50%. Those cases rest on seven slabs, and no other ligand or sort of surface was tested. With two or more ligands on the atom, one search alone can miss a far lower form. "], "members": [{"member": "1", "note": "[surface] + H₂ → [vacancy] + HfHF₃ + HF. It starts from a rebuilt surface, 1.19 eV below the prepared one in r²SCAN+rVV10, in which the Hf atom has already come out onto the surface, 6.3 Å from its site, and has 6 F as neighbours. An O and an F have also traded sites 8 Å from that atom, which gives 0.2 eV of that gain. The whole face can rebuild to a lower form. Its own record lists a doubt.", "r²SCAN+rVV10": 4.94, "HSE06-D3(BJ)": 4.54, "rev-vdW-DF2": 4.27, "RPBE": 3.01, "ωB97M-V": 4.87}, {"member": "2", "note": "[surface] + 2 H₂ → [vacancy] + HfH₂F₂ + 2 HF. It starts from a rebuilt surface, 1.19 eV below the prepared one in r²SCAN+rVV10, in which the Hf atom has already come out onto the surface, 6.3 Å from its site, and has 6 F as neighbours. An O and an F have also traded sites 8 Å from that atom, which gives 0.2 eV of that gain. The whole face can rebuild to a lower form. Its own record lists a doubt.", "r²SCAN+rVV10": 7.28, "HSE06-D3(BJ)": 6.69, "rev-vdW-DF2": 6.57, "RPBE": 5.19, "ωB97M-V": 7.06}, {"member": "3", "note": "[surface] + 3 H₂ → [vacancy] + HfH₃F + 3 HF. It starts from a rebuilt surface, 1.19 eV below the prepared one in r²SCAN+rVV10, in which the Hf atom has already come out onto the surface, 6.3 Å from its site, and has 6 F as neighbours. An O and an F have also traded sites 8 Å from that atom, which gives 0.2 eV of that gain. The whole face can rebuild to a lower form. Its own record lists a doubt.", "r²SCAN+rVV10": 9.77, "HSE06-D3(BJ)": 8.98, "rev-vdW-DF2": 9.01, "RPBE": 7.51, "ωB97M-V": 9.4}, {"member": "4", "note": "[surface] + 4 H₂ → [vacancy] + HfH₄ + 4 HF. It starts from a rebuilt surface, 1.19 eV below the prepared one in r²SCAN+rVV10, in which the Hf atom has already come out onto the surface, 6.3 Å from its site, and has 6 F as neighbours. An O and an F have also traded sites 8 Å from that atom, which gives 0.2 eV of that gain. The whole face can rebuild to a lower form. Its own record lists a doubt.", "r²SCAN+rVV10": 12.4, "HSE06-D3(BJ)": 11.4, "rev-vdW-DF2": 11.6, "RPBE": 9.96, "ωB97M-V": 11.88}], "agreement": {"margin": 0.03, "all methods but RPBE": {"on_each_member's_sign": {"agree": 4, "disagree": 0}, "on_each_pair's_order": {"agree": 6, "disagree": 0}}, "all methods": {"on_each_member's_sign": {"agree": 4, "disagree": 0}, "on_each_pair's_order": {"agree": 6, "disagree": 0}}, "HSE06-D3(BJ) against r²SCAN+rVV10": {"on_each_member's_sign": {"agree": 4, "disagree": 0}, "on_each_pair's_order": {"agree": 6, "disagree": 0}, "mean_difference": -0.695, "mean_absolute_difference_as_percent_of_the_mean_size": 8.1, "mean_absolute_difference_in_changes_between_members_as_percent_of_their_mean_size": 8.0}, "rev-vdW-DF2 against r²SCAN+rVV10": {"on_each_member's_sign": {"agree": 4, "disagree": 0}, "on_each_pair's_order": {"agree": 6, "disagree": 0}, "mean_difference": -0.735, "mean_absolute_difference_as_percent_of_the_mean_size": 8.5, "mean_absolute_difference_in_changes_between_members_as_percent_of_their_mean_size": 1.8}, "ωB97M-V against r²SCAN+rVV10": {"on_each_member's_sign": {"agree": 4, "disagree": 0}, "on_each_pair's_order": {"agree": 6, "disagree": 0}, "mean_difference": -0.295, "mean_absolute_difference_as_percent_of_the_mean_size": 3.4, "mean_absolute_difference_in_changes_between_members_as_percent_of_their_mean_size": 6.0}, "RPBE against r²SCAN+rVV10": {"on_each_member's_sign": {"agree": 4, "disagree": 0}, "on_each_pair's_order": {"agree": 6, "disagree": 0}, "mean_difference": -2.18, "mean_absolute_difference_as_percent_of_the_mean_size": 25.4, "mean_absolute_difference_in_changes_between_members_as_percent_of_their_mean_size": 6.8}}}, {"quantity": "the energy to take up the last ligand from another reagent, in eV", "methods_and_checks": ["A model of a step in thermal atomic layer etching. Materials and reagents are varied systematically, so this pair needn't be a known or workable etch. Each value is the energy of its equation's right side less the left, so a large positive one is a very unfavourable step. What isn't in square brackets is a gas. Each gas is the one written molecule, though some would condense or form dimers, as those of Al and Ga do strongly. Plane-wave PAW DFT, with no zero-point terms. Learned potentials proposed the structures, r²SCAN+rVV10 converged them, and any other method is a single point on those. RPBE has no dispersion term, so can put a state that dispersion binds, as it does a large adsorbed molecule, far too high. This sort missed our check against the temperatures at which chlorosilanes and TiCl₄ begin to etch fluoride powders, which tests only an order. Over 17 cases, the energy of an atom's whole removal from one flat face in r²SCAN+rVV10 put 28 of 38 like pairs (74%) in the measured order, where the mark was 75% and chance gives 50%. Those cases rest on seven slabs, and no other ligand or sort of surface was tested. With two or more ligands on the atom, one search alone can miss a far lower form. "], "members": [{"member": "1", "note": "[surface] + SiH₄ → [Hf with 1 H] + SiH₃F. It starts from a rebuilt surface, 1.19 eV below the prepared one in r²SCAN+rVV10, in which the Hf atom has already come out onto the surface, 6.3 Å from its site, and has 6 F as neighbours. An O and an F have also traded sites 8 Å from that atom, which gives 0.2 eV of that gain. With 1 H, 1 of the surface's own O has changed site. That state's energy includes this, on which the methods can differ much. With 1 H, the Hf atom has moved 6.5 Å from its place in the rebuilt surface. The whole face can rebuild to a lower form. Its own record lists a doubt.", "r²SCAN+rVV10": 1.0, "HSE06-D3(BJ)": 1.09, "RPBE": 2.06, "ωB97M-V": 0.96}, {"member": "2", "note": "[Hf with 1 H] + SiH₄ → [Hf with 2 H] + SiH₃F. It starts from a rebuilt surface, 1.19 eV below the prepared one in r²SCAN+rVV10, in which the Hf atom has already come out onto the surface, 6.3 Å from its site, and has 6 F as neighbours. An O and an F have also traded sites 8 Å from that atom, which gives 0.2 eV of that gain. With 1 H, 1 of the surface's own O has changed site. That state's energy includes this, on which the methods can differ much. With 1 H, the Hf atom has moved 6.5 Å from its place in the rebuilt surface. With 2 H, a form with a ligand on a neighbouring atom may lie lower. With 2 H, 1 of the surface's own O has changed site. That state's energy includes this, on which the methods can differ much. With 2 H, the Hf atom has sunk back towards the slab, which undoes part of the rebuilding. The whole face can rebuild to a lower form. Its own record lists a doubt.", "r²SCAN+rVV10": 0.78, "HSE06-D3(BJ)": 0.74, "rev-vdW-DF2": 0.82, "ωB97M-V": 0.92}, {"member": "3", "note": "[Hf with 2 H] + SiH₄ → [Hf with 3 H] + SiH₃F. It starts from a rebuilt surface, 1.19 eV below the prepared one in r²SCAN+rVV10, in which the Hf atom has already come out onto the surface, 6.3 Å from its site, and has 6 F as neighbours. An O and an F have also traded sites 8 Å from that atom, which gives 0.2 eV of that gain. With 2 H, a form with a ligand on a neighbouring atom may lie lower. With 2 H, 1 of the surface's own O has changed site. That state's energy includes this, on which the methods can differ much. With 2 H, the Hf atom has sunk back towards the slab, which undoes part of the rebuilding. With 3 H, a form with a ligand on a neighbouring atom may lie lower. With 3 H, 1 H lies under the surface, and no way there was calculated. So that state's energy isn't that of binding on top. With 3 H, 2 of the surface's own O have changed site. That state's energy includes this, on which the methods can differ much. With 3 H, the Hf atom has sunk back towards the slab, which undoes part of the rebuilding. The whole face can rebuild to a lower form. Its own record lists a doubt.", "r²SCAN+rVV10": 1.01, "HSE06-D3(BJ)": 0.82, "rev-vdW-DF2": 0.87, "ωB97M-V": 0.97}, {"member": "4", "note": "[Hf with 3 H] + SiH₄ → [Hf with 4 H] + SiH₃F. It starts from a rebuilt surface, 1.19 eV below the prepared one in r²SCAN+rVV10, in which the Hf atom has already come out onto the surface, 6.3 Å from its site, and has 6 F as neighbours. An O and an F have also traded sites 8 Å from that atom, which gives 0.2 eV of that gain. With 3 H, a form with a ligand on a neighbouring atom may lie lower. With 3 H, 1 H lies under the surface, and no way there was calculated. So that state's energy isn't that of binding on top. With 3 H, 2 of the surface's own O have changed site. That state's energy includes this, on which the methods can differ much. With 3 H, the Hf atom has sunk back towards the slab, which undoes part of the rebuilding. With 4 H, a form with a ligand on a neighbouring atom may lie lower. With 4 H, 1 of the surface's own O has changed site. That state's energy includes this, on which the methods can differ much. With 4 H, the Hf atom has sunk back towards the slab, which undoes part of the rebuilding. The whole face can rebuild to a lower form. Its own record lists a doubt.", "r²SCAN+rVV10": 0.98, "HSE06-D3(BJ)": 0.69, "rev-vdW-DF2": 0.8, "ωB97M-V": 0.86}]}, {"quantity": "the energy of the whole removal from this site by that reagent, in eV", "methods_and_checks": ["A model of a step in thermal atomic layer etching. Materials and reagents are varied systematically, so this pair needn't be a known or workable etch. Each value is the energy of its equation's right side less the left, so a large positive one is a very unfavourable step. What isn't in square brackets is a gas. Each gas is the one written molecule, though some would condense or form dimers, as those of Al and Ga do strongly. Plane-wave PAW DFT, with no zero-point terms. Learned potentials proposed the structures, r²SCAN+rVV10 converged them, and any other method is a single point on those. RPBE has no dispersion term, so can put a state that dispersion binds, as it does a large adsorbed molecule, far too high. This sort missed our check against the temperatures at which chlorosilanes and TiCl₄ begin to etch fluoride powders, which tests only an order. Over 17 cases, the energy of an atom's whole removal from one flat face in r²SCAN+rVV10 put 28 of 38 like pairs (74%) in the measured order, where the mark was 75% and chance gives 50%. Those cases rest on seven slabs, and no other ligand or sort of surface was tested. With two or more ligands on the atom, one search alone can miss a far lower form. "], "members": [{"member": "1", "note": "[surface] + SiH₄ → [vacancy] + HfHF₃ + SiH₃F. It starts from a rebuilt surface, 1.19 eV below the prepared one in r²SCAN+rVV10, in which the Hf atom has already come out onto the surface, 6.3 Å from its site, and has 6 F as neighbours. An O and an F have also traded sites 8 Å from that atom, which gives 0.2 eV of that gain. The whole face can rebuild to a lower form. Its own record lists a doubt.", "r²SCAN+rVV10": 3.78, "HSE06-D3(BJ)": 3.54, "rev-vdW-DF2": 3.17, "RPBE": 2.04, "ωB97M-V": 3.76}, {"member": "2", "note": "[surface] + 2 SiH₄ → [vacancy] + HfH₂F₂ + 2 SiH₃F. It starts from a rebuilt surface, 1.19 eV below the prepared one in r²SCAN+rVV10, in which the Hf atom has already come out onto the surface, 6.3 Å from its site, and has 6 F as neighbours. An O and an F have also traded sites 8 Å from that atom, which gives 0.2 eV of that gain. The whole face can rebuild to a lower form. Its own record lists a doubt.", "r²SCAN+rVV10": 4.97, "HSE06-D3(BJ)": 4.69, "rev-vdW-DF2": 4.37, "RPBE": 3.24, "ωB97M-V": 4.85}, {"member": "3", "note": "[surface] + 3 SiH₄ → [vacancy] + HfH₃F + 3 SiH₃F. It starts from a rebuilt surface, 1.19 eV below the prepared one in r²SCAN+rVV10, in which the Hf atom has already come out onto the surface, 6.3 Å from its site, and has 6 F as neighbours. An O and an F have also traded sites 8 Å from that atom, which gives 0.2 eV of that gain. The whole face can rebuild to a lower form. Its own record lists a doubt.", "r²SCAN+rVV10": 6.3, "HSE06-D3(BJ)": 5.98, "rev-vdW-DF2": 5.71, "RPBE": 4.59, "ωB97M-V": 6.09}, {"member": "4", "note": "[surface] + 4 SiH₄ → [vacancy] + HfH₄ + 4 SiH₃F. It starts from a rebuilt surface, 1.19 eV below the prepared one in r²SCAN+rVV10, in which the Hf atom has already come out onto the surface, 6.3 Å from its site, and has 6 F as neighbours. An O and an F have also traded sites 8 Å from that atom, which gives 0.2 eV of that gain. The whole face can rebuild to a lower form. Its own record lists a doubt.", "r²SCAN+rVV10": 7.78, "HSE06-D3(BJ)": 7.4, "rev-vdW-DF2": 7.2, "RPBE": 6.07, "ωB97M-V": 7.46}], "agreement": {"margin": 0.03, "all methods but RPBE": {"on_each_member's_sign": {"agree": 4, "disagree": 0}, "on_each_pair's_order": {"agree": 6, "disagree": 0}}, "all methods": {"on_each_member's_sign": {"agree": 4, "disagree": 0}, "on_each_pair's_order": {"agree": 6, "disagree": 0}}, "HSE06-D3(BJ) against r²SCAN+rVV10": {"on_each_member's_sign": {"agree": 4, "disagree": 0}, "on_each_pair's_order": {"agree": 6, "disagree": 0}, "mean_difference": -0.305, "mean_absolute_difference_as_percent_of_the_mean_size": 5.3, "mean_absolute_difference_in_changes_between_members_as_percent_of_their_mean_size": 3.5}, "rev-vdW-DF2 against r²SCAN+rVV10": {"on_each_member's_sign": {"agree": 4, "disagree": 0}, "on_each_pair's_order": {"agree": 6, "disagree": 0}, "mean_difference": -0.595, "mean_absolute_difference_as_percent_of_the_mean_size": 10.4, "mean_absolute_difference_in_changes_between_members_as_percent_of_their_mean_size": 0.8}, "ωB97M-V against r²SCAN+rVV10": {"on_each_member's_sign": {"agree": 4, "disagree": 0}, "on_each_pair's_order": {"agree": 6, "disagree": 0}, "mean_difference": -0.168, "mean_absolute_difference_as_percent_of_the_mean_size": 2.9, "mean_absolute_difference_in_changes_between_members_as_percent_of_their_mean_size": 7.4}, "RPBE against r²SCAN+rVV10": {"on_each_member's_sign": {"agree": 4, "disagree": 0}, "on_each_pair's_order": {"agree": 6, "disagree": 0}, "mean_difference": -1.72, "mean_absolute_difference_as_percent_of_the_mean_size": 30.2, "mean_absolute_difference_in_changes_between_members_as_percent_of_their_mean_size": 0.8}}}]}